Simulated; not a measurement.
{"material": "P-3m1 Mg(OH)₂(0001) on monolayer HfS₂", "what": "A dielectric film's permittivity, and the inverse capacitance of its ideal interface, calculated in r²SCAN+rVV10", "check_against_measurements": "The interface capacitance from this method failed its check against measurements, so it is only an ideal, abrupt interface's and shouldn't be taken for a real device's. On six measured capacitors it did worse than guessing, being about 60 m²/F too low for two of amorphous Al₂O₃, for which sapphire stood in, and from 7 too low to 9 too high for the others. The permittivities were far better than guessing, but also missed the bars that were set beforehand: the static one through a few crystals with soft modes, and the electronic one narrowly.", "cell": {"method": "Both lattices are from r²SCAN+rVV10 in VASP, and the channel is strained to fit the film. This is the pair's smallest fit, whose faces needn't be those that would grow. The learned potential PET-MAD, with D3's dispersion, relaxed 32 placings and chose the endings and how the two lie, on a thicker channel that was then cut to one layer. r²SCAN+rVV10 in our DFT code then relaxed the stack to 0.01 eV/Å, within any symmetry that it nearly had, and with the channel's furthest plane of atoms held where that potential left it. The DFT runs have no spin. It wasn't searched for unstable modes, and nothing tests whether the two would react.", "film": {"bulk_lattice_lengths_A": [3.12, 3.12, 4.574], "atoms": 100, "thickness_between_outer_atoms_A": 22.5, "plane_at_the_interface_before_relaxing": "4 H"}, "channel": {"bulk_lattice_lengths_A": [3.63, 3.63, 5.885], "atoms": 9, "thickness_between_outer_atoms_A": 2.9, "plane_at_the_interface_before_relaxing": "3 S", "strain_in_the_plane": "−0.8% and −0.8%"}, "shortest_distance_across": "2.48 Å, from the channel's S to the film's H"}, "with_frozen_ions": {"method": "r²SCAN+rVV10, with electrons and then holes drawn in by a charged sheet over the film. The ions are frozen.", "program": "our DFT code", "no_value": "The gate changed the filling of the film's own levels by more than our limit, which is 2% of the added carriers, with both electrons and holes. That says nothing of a real stack's leakage, since this functional's gaps are too narrow and the levels may belong to the film's cut faces."}, "bulk_crystal": {"method": "The dielectric response of the film's bulk crystal in r²SCAN+rVV10, along the film's normal, at 0 K and in a fixed cell", "program": "our DFT code", "known_error": "Against measurements, the electronic value was 5% too high on average (41 crystals). The static one was a median of 5% off (43), but up to 60% too high where a mode is soft, and over three times too high in rutile.", "pressure_at_this_lattice_GPa": 1.1, "static_permittivity": 4.1, "electronic_permittivity": 2.56}, "structure": {"about": "As relaxed above. The first 100 atoms are the film's.", "cell_in_the_plane_A": [[6.239, 0.0], [-3.12, 5.404]], "symbols": "H O Mg O H H O Mg O H H O Mg O H H O Mg O H H O Mg O H H O Mg O H H O Mg O H H O Mg O H H O Mg O H H O Mg O H H O Mg O H H O Mg O H H O Mg O H H O Mg O H H O Mg O H H O Mg O H H O Mg O H H O Mg O H H O Mg O H H O Mg O H S Hf S S Hf S S Hf S", "positions_A": "1.48 0.89 33.71; 1.48 0.89 32.75; -3.20 5.39 31.72; -0.08 1.79 30.68; -0.08 1.79 29.72; 1.47 0.89 29.10; 1.47 0.89 28.14; -0.09 -0.01 27.10; -0.09 1.79 26.06; -0.09 1.79 25.10; 1.46 0.90 24.48; 1.46 0.90 23.52; -0.10 0.00 22.47; -0.10 1.80 21.44; -0.10 1.80 20.47; 1.45 0.90 19.86; 1.45 0.90 18.90; -0.11 0.00 17.85; -0.11 1.80 16.82; -0.11 1.80 15.85; 1.45 0.90 15.24; 1.45 0.91 14.28; -3.23 5.41 13.23; -0.11 1.80 12.20; -0.10 1.80 11.25; -0.08 3.59 33.71; -0.08 3.59 32.75; -1.64 2.69 31.72; -1.64 4.49 30.68; -1.64 4.49 29.72; -0.09 3.59 29.10; -0.09 3.59 28.14; -1.65 2.69 27.10; -1.65 4.50 26.06; -1.65 4.50 25.10; -0.10 3.60 24.48; -0.10 3.60 23.52; -1.66 2.70 22.47; -1.66 4.50 21.44; -1.66 4.50 20.47; -0.11 3.60 19.86; -0.11 3.60 18.90; -1.67 2.70 17.85; -1.67 4.50 16.82; -1.67 4.50 15.85; -0.11 3.60 15.24; -0.11 3.61 14.28; 4.57 2.70 13.23; -1.68 4.50 12.21; -1.68 4.50 11.25; 4.60 0.89 33.71; 4.60 0.89 32.75; -0.08 5.39 31.72; 3.04 1.79 30.68; 3.04 1.79 29.72; 4.59 0.89 29.10; 4.59 0.89 28.14; 3.03 -0.01 27.10; 3.03 1.79 26.06; 3.03 1.79 25.10; 4.58 0.90 24.48; 4.58 0.90 23.52; 3.02 0.00 22.47; 3.02 1.80 21.44; 3.02 1.80 20.47; 4.57 0.90 19.86; 4.57 0.90 18.90; 3.01 0.00 17.85; 3.01 1.80 16.82; 3.01 1.80 15.85; 4.57 0.91 15.24; 4.57 0.91 14.28; -0.12 5.41 13.23; 3.00 1.81 12.20; 3.00 1.80 11.24; 3.04 3.59 33.71; 3.04 3.59 32.75; 1.48 2.69 31.72; 1.48 4.49 30.68; 1.48 4.49 29.72; 3.03 3.59 29.10; 3.03 3.59 28.14; 1.47 2.69 27.10; 1.47 4.50 26.06; 1.47 4.50 25.10; 3.02 3.60 24.48; 3.02 3.60 23.52; 1.46 2.70 22.47; 1.46 4.50 21.44; 1.46 4.50 20.47; 3.01 3.60 19.86; 3.01 3.60 18.90; 1.45 2.70 17.85; 1.45 4.50 16.82; 1.45 4.51 15.85; 3.01 3.60 15.24; 3.01 3.60 14.28; 1.45 2.71 13.23; 1.44 4.52 12.22; 1.44 4.52 11.26; 3.75 3.81 6.00; -0.41 3.80 7.45; 4.79 2.00 8.91; 3.76 0.20 6.00; 5.83 0.20 7.46; 1.68 3.80 8.90; 0.63 2.00 6.00; 2.72 2.00 7.44; 1.68 0.21 8.91"}, "run_times": ["structure search with the learned potential PET-MAD and D3 (118 atoms): 277 s on 16 vCPUs (AMD EPYC).", "r²SCAN+rVV10 relaxation of the stack in our DFT code (109 atoms): 338 s on 16 vCPUs (AMD EPYC).", "r²SCAN+rVV10 gating of the stack in our DFT code, with no result, 2 runs: 384 to 473 s each on 16 vCPUs (AMD EPYC).", "r²SCAN+rVV10 dielectric response of the bulk crystal in our DFT code (5 atoms): 28 s on 16 vCPUs (AMD EPYC)."]}